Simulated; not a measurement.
{"formula": "Sr2BiGaS5", "space_group": "Cmc2_1", "property": "spin–orbit splittings at the band edges", "method": {"name": "r²SCAN with spin–orbit coupling", "program": "dft", "known_error": "In our tests on 11 semiconductors with no atom heavier than tellurium, r²SCAN's split-off energies were typically 5% under the measured ones (in Carrier and Wei, arXiv:cond-mat/0403409), while its gaps are usually too narrow, and its spin splittings have had only one test against measurement (Sakano et al., arXiv:1205.3005)."}, "notes": ["The bands, and so the gap, were made self-consistent with spin–orbit coupling, with no atom moved.", "Coordinates of k are in the reciprocal axes of the conventional cell."], "caution": "The crystal's structure or ground state is in some doubt; see the notes after the results.", "values": {"r²SCAN_gap_without_the_coupling_eV": 1.8, "r²SCAN_gap_with_the_coupling_eV": 1.69, "valence_top_at": "near k = (0.22, 1, 0)", "conduction_bottom_at": "near k = (0, 0.17, 0)", "valence_spin_splitting_meV": 2, "conduction_spin_splitting_meV": 52, "conduction_spin_splitting_coefficient_α_eV_Å": 0.43}, "structure": {"cell": {"a": 3.958, "b": 17.678, "c": 12.447}, "sites": [["Sr", "4a", 0, 0.1125, 0], ["Sr", "4a", 0, 0.1258, 0.3531], ["Bi", "4a", 0, 0.2044, 0.6498], ["Ga", "4a", 0, 0.4492, 0.2617], ["S", "4a", 0, 0.0275, 0.6642], ["S", "4a", 0, 0.2875, 0.9975], ["S", "4a", 0, 0.3242, 0.3153], ["S", "4a", 0, 0.3506, 0.6747], ["S", "4a", 0, 0.4922, 0.9203]], "relaxed_in": "r²SCAN+rVV10", "starting_structure": "a calculated one from the Alexandria database"}, "ground_state": {"method": "r²SCAN+rVV10", "program": "dft", "energy_above_hull_meV_per_atom": 4, "magnetic_order": "none"}, "notes_on_the_results": {"notes": ["Without the coupling, neither edge is a threefold level that lies clear of the other bands, so no split-off energy is given.", "Spins at the valence edge: the band's two branches lie 2.1 meV apart. The edge is a valley away from the k-points at which time reversal makes them meet, so it has no linear coefficient.", "Spins at the conduction edge: the band's two branches lie 52 meV apart. The edge lies 0.059 Å⁻¹ from Γ, where time reversal makes them meet, and 15 meV lower than the band there. Near Γ they part by 2αk, with a linear coefficient α of 0.43 eV Å along [0 1 0] and next to nothing across it. The spins keep mostly to one axis, along [1 0 0]. Their component along it makes up 99% of their squared length, with each direction of k weighted by its splitting squared. Rashba's pattern makes up 57% of the spins' squared length, with the same weights.", "The remaining notes are on the crystal's structure and ground state.", "Spin–orbit coupling narrows the gap in r²SCAN+rVV10 little, if at all. In our tests on such compounds of Pb, Bi or Po, that gap was typically 20 to 30% narrower than HSE06's, which may itself be too wide."]}, "run_times": {"this_property": ["r²SCAN single point, 2 runs (18 atoms): 24 s (24 k-points) and 51 s (120 k-points) on 4 vCPUs (AMD EPYC).", "r²SCAN single point with band energies (18 atoms, 24 k-points, bands at 49 k-points): 18 s on 16 vCPUs (AMD EPYC).", "r²SCAN single point with band energies (18 atoms, 24 k-points, bands at 13 k-points): 34 s on 4 vCPUs (AMD EPYC).", "r²SCAN+SOC single point with band energies (18 atoms, 24 k-points, with a search for the band edges over many further k-points): 2.0 min on 16 vCPUs (AMD EPYC).", "Together these used 44 vCPU-minutes."]}}